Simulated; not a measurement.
{"formula": "Mn4NiIrAl2", "space_group": "P-4m2", "property": "magnetocrystalline anisotropy and orbital moments", "method": {"name": "r²SCAN with spin–orbit coupling, in the projected form, by second variation, summed by tetrahedra, without the spins' canting", "program": "dft", "known_error": "On 20 ferromagnetic metals in our tests, given their measured structures and orders, it had the measured easy direction for 16 and the anisotropy constant within a factor of two for 10, but another order can reverse its sign. r²SCAN has no unique form for spins that can tilt. On 60 random magnets with small cells, in the DFT code but with smearing, older PAW data and coarser k-meshes, the spin–orbit part in its multicollinear form, which we trust less, differed from the projected form's by a median of 21%, and had the other sign for 6."}, "notes": ["With so heavy an element, second variation can be a third off a self-consistent result.", "The anisotropy is for 0 K, and includes the dipolar energy. We haven't tested the orbital moments against measurements.", "The remaining notes are on the crystal's structure and ground state.", "A non-collinear magnetic order, of which none was calculated, may be lower.", "r²SCAN can give a metal moments that are too large, or that the real one lacks, and can choose the wrong order.", "r²SCAN's large moments on Mn made several metals' volumes over 5% too large in our tests."], "structure": {"cell": {"a": 4.303, "c": 5.764}, "sites": [["Mn", "1a", 0, 0, 0], ["Mn", "1c", 0.5, 0.5, 0.5], ["Mn", "2g", 0, 0.5, 0.2352], ["Ni", "1b", 0.5, 0.5, 0], ["Ir", "1d", 0, 0, 0.5], ["Al", "2g", 0, 0.5, 0.7555]], "relaxed_in": "r²SCAN", "starting_structure": "a calculated one from the Open Quantum Materials Database"}, "values": {"anisotropy_constant_MJ_per_m3": -2.3, "anisotropy_energy_meV_per_magnetic_atom": -0.38, "easy_plane_at_right_angles_to": "c", "direction_is_clear_of_the_k_point_error": true, "spin_magnetisation_T": 0.16, "orbital_moments_μB": {"spins along c": {"Mn1": 0.007, "Mn2": 0.048, "Mn3": 0.02, "Ni": 0.018, "Ir": 0.007}, "spins along a": {"Mn1": 0.049, "Mn2": 0.03, "Mn3": 0.024, "Ni": 0.019, "Ir": 0.008}}}, "ground_state": {"method": "r²SCAN", "program": "dft", "energy_above_hull_meV_per_atom": 18, "magnetic_order": "ferrimagnetic"}, "notes_on_the_results": {"notes": ["In the calculated order, spins are opposed in all of the Mn1–Mn3 pairs at 2.54 Å and in all of the Mn2–Mn3 pairs at 2.64 Å. An element's sites are numbered as they come in the structure. The real crystal's pattern can be another.", "Spin–orbit coupling is added to the collinear state by second variation. In r²SCAN the spin moments within atomic spheres are Mn1 −3.10, Mn2 −3.54, Mn3 3.67, Ni 0.37, Ir 0.14 μB. The magnetic atoms are taken to be those of Mn1, Mn2 and Mn3.", "The spins lie in the plane at right angles to c. Along c they cost 0.382 meV per magnetic atom more, so K = −2.30 MJ/m³, to within about 0.06 from the k-points and how they are summed.", "In meV per magnetic atom, the energy along a less that along c is made of −0.371 from spin–orbit coupling in second variation with smearing, −0.015 from removing the smearing and +0.003 from the dipolar fields between the atoms (without a sample's shape). Half the change in each element's spin–orbit energy is Mn −0.030, Ni −0.012, Ir −0.289, Al +0.003. That splits what two elements cause together equally between them, and would add up to the first part if second order were exact.", "Orbital moments are means over a site's atoms, projected on orthogonalised (Löwdin) atomic orbitals, in second variation, and positive where parallel to the atom's spin.", "The anisotropy field 2|K|/M would be 35.4 T, but no field, magnetic hardness or energy product is given as a value where μ₀M is under 0.2 T.", "The dipolar part is summed over the spin density of the run without spin–orbit coupling. It leaves out each atom's field on itself, taking an atom to be all the points that lie nearest to it.", "In its projected form, r²SCAN sees the spin density only along the direction that is being tested, so a tilt of the spins away from that direction has no exchange field. Symmetry lets the spins cant when they lie along some of these directions. The projected form leaves out the energy of that canting, which can exceed the whole anisotropy, and reverse its sign.", "The finest k-mesh has 11,664 points. The directions' energies are summed on it by tetrahedra, which have no smearing but converge more slowly with the k-mesh. The density, the spin and orbital moments and the elements' shares have a Gaussian smearing of 0.1 eV. The PAW data and the cutoff, of 627 eV, are the defaults of the DFT code."]}, "run_times": {"this_property": ["r²SCAN single point (8 atoms, 432 k-points, spin-polarised): 51 s on 4 vCPUs (Intel Xeon).", "NumPy and SciPy, dipolar sum over the spin density: 6 s on 4 vCPUs (Intel Xeon).", "r²SCAN single point with force-theorem magnetic anisotropy, continued from the converged state, 2 runs (8 atoms, 432 k-points, spin-polarised): 7.7 min (3,456-point k-mesh for the non-self-consistent bands) and 17 min (11,664-point k-mesh for the non-self-consistent bands) on 4 vCPUs (Intel Xeon).", "Together these used 1.7 vCPU-hours."]}}